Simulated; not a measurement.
{"material": "amorphous Hf₅₂Al₃₆Si₁₂ oxide", "family": "amorphous high-κ oxides", "design": {"base": "Hf", "second": "Si", "second_percent": 12, "third": "Al", "third_percent": 36, "fourth": null, "fourth_percent": 0, "nitrogen": 0}, "nominal_atomic_percent": {"Al": 12.77, "Hf": 18.44, "O": 64.54, "Si": 4.26}, "method": "The learned potential PET-MAD-S 1.6 cooled 6 melts of about 97 atoms (starting temperature 3800 to 4500 K) at 83 to 98 K/ps, with its pressure corrected to DFT's, to 45% of their starting temperature, and then to 300 K in a few ps. r²SCAN+rVV10 then relaxed each glass's atoms and volume at 0 K. Springs kept the hot anions from pairing. So fast a quench leaves more disorder than a real glass has, and the composition may really crystallise or unmix. VASP then calculated the cells in r²SCAN+rVV10 at one k-point, without spin. A cell counts as relaxed if no force is over 0.15 eV/Å. A learned potential proposes how the ions follow a strain or a field, and directions in which it slides are pinned. That can leave one cell's modulus a fifth too high. The moduli are Voigt's averages, an upper bound. Neighbours are counted within 1.32 times the cation's usual distance to its three nearest anions, and their means are over the cations. The mean bond length averages each kind of bond's median. The formation energy is from the elements' crystals and molecules, whose runs had their own cutoff and k-meshes, with no correction. The electrons' responses are plain r²SCAN's. The spectrum is of independent electrons on a finer mesh, with the empty bands raised by HSE06's shift. Tauc's line is fitted where α is 30,000 to 200,000 per cm, and no gap is given where it ends well below the cells' lowest transitions. The index is at 633 nm, from ε∞ in a finite field, with that spectrum's dispersion.", "check_against_measurements": {"summary": "Against measurements on dense films and bulk glasses of oxides and oxynitrides, this method's mean error, and its root-mean-square error in a change, were: density 1% low and 5% (45 cases); Young's modulus 18% low and 21% (29 cases); index 1% high and 3% (34 cases); dielectric constant κ 3% low and 37% (76 cases); Tauc gap 13% low and 23% (31 cases, and 1 with no value). Over amorphous materials of all sorts, they were 1% high and 2% for 50 bond lengths, and 1% high and 13% for 53 coordination numbers. No formation energy or thermal conductivity was compared.", "properties": {"density": {"bar": "met", "least_change_taken_as_resolved": "12%"}, "Young's modulus": {"bar": "missed, with an error in a change of 21% (23% among films), against a bar of 11% and 64% for predicting no change", "least_change_taken_as_resolved": "26%"}, "refractive index": {"bar": "missed, with an error in a change of 4.1% among films, against a bar of 3.5% and 19% for predicting no change", "least_change_taken_as_resolved": "7%"}, "dielectric constant κ": {"bar": "missed, with an error in a change of 37% (45% among films), against a bar of 15% and 90% for predicting no change", "least_change_taken_as_resolved": "57%"}, "Tauc gap": {"bar": "missed, with an error in a change of 23%, against a bar of 9% and 39% for predicting no change", "least_change_taken_as_resolved": "26%"}, "mean bond length": {"bar": "missed, with an error in a change of 2.7% among films, against a bar of 2% and 22% for predicting no change", "least_change_taken_as_resolved": "4%"}, "mean coordination number": {"bar": "missed, with an error in a change of 13% (15% among films), against a bar of 10% and 69% for predicting no change", "least_change_taken_as_resolved": "17%"}}}, "density_g_per_cm3": {"mean": 6.655, "standard_error": 0.066, "cells": 6}, "youngs_modulus_gpa": {"mean": 137.236, "standard_error": 5.361, "cells": 6}, "refractive_index": {"mean": 1.891, "standard_error": 0.012, "cells": 4}, "static_dielectric_constant": {"mean": 12.921, "standard_error": 0.438, "cells": 4}, "tauc_gap_ev": {"mean": 5.775, "standard_error": 0.071, "cells": 4}, "mean_coordination": {"mean": 5.435, "standard_error": 0.042, "cells": 6}, "mean_bond_length_angstrom": {"mean": 1.977, "standard_error": 0.004, "cells": 6}, "formation_energy_ev_per_atom": {"mean": -3.441, "standard_error": 0.007, "cells": 6}, "reuss_lower_bound_on_youngs_modulus_gpa": 121.747, "neighbours": {"Al": {"O": {"number": 4.608, "median_distance_angstrom": 1.806}}, "Hf": {"O": {"number": 6.324, "median_distance_angstrom": 2.112}}, "O": {"Al": {"number": 0.905, "median_distance_angstrom": 1.806}, "Hf": {"number": 1.812, "median_distance_angstrom": 2.112}, "Si": {"number": 0.268, "median_distance_angstrom": 1.636}}, "Si": {"O": {"number": 4.04, "median_distance_angstrom": 1.636}}}, "spectrum": {"note": "Near and below the gap it includes the defect states that so fast a quench leaves.", "photon_energy_ev": [4.8, 5.3, 5.8, 6.3, 6.8, 7.3, 7.8, 8.3, 8.8], "epsilon_2": [0.0, 0.002, 0.057, 0.291, 0.918, 1.958, 2.893, 3.574, 3.848]}, "notes_on_the_results": {"remarks": ["HSE06's highest filled and lowest empty levels at Γ, which may be a defect's, lie 5.35, 5.64, 5.57, 5.73 eV apart in the cells. It puts the six levels on each side of the gap 1.14 eV further apart, on average, than r²SCAN does.", "Tauc's line is fitted to the cells' mean r²SCAN spectrum of independent electrons, raised by that much, where α is 30,000 to 200,000 cm⁻¹. α first reaches 10,000 cm⁻¹ at 5.90 eV and 100,000 cm⁻¹ at 6.70 eV.", "The cells' own indices are 1.925, 1.876, 1.875, 1.887, and those cells' mean density is 6.653 g/cm³."]}, "run_times": ["melt and quench on the learned potential PET-MAD-S 1.6 (with VASP's single points, to correct its pressure), 6 runs (96 to 101 atoms): 5,002 to 7,903 s each on 4 vCPUs (AMD EPYC, Intel Xeon).", "r²SCAN+rVV10 relaxation in VASP, 6 runs (96 to 101 atoms): 255 to 495 s each on 16 vCPUs (AMD EPYC, Intel Xeon).", "r²SCAN response to a field in VASP, 4 runs (96 to 101 atoms): 1,109 to 1,574 s each on 16 vCPUs (AMD EPYC).", "r²SCAN+rVV10 force constants in VASP, 4 runs (96 to 101 atoms): 480 to 895 s each on 16 vCPUs (AMD EPYC, Intel Xeon).", "r²SCAN+rVV10 elastic constants in VASP, 6 runs (96 to 101 atoms): 816 to 1,598 s each on 16 vCPUs (AMD EPYC, Intel Xeon).", "HSE06 levels in VASP, 4 runs (96 to 101 atoms): 170 to 263 s each on 16 vCPUs (AMD EPYC).", "r²SCAN optical spectrum in VASP, 4 runs (96 to 101 atoms): 370 to 501 s each on 16 vCPUs (AMD EPYC, Intel Xeon)."]}